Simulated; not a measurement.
{"formula": "TbMo6Se8", "space_group": "R-3", "property": "orbital make-up of the electronic states", "method": {"name": "r²SCAN, with Löwdin's projections of the states", "program": "our DFT code", "known_error": "In our tests on 61 crystals, our DFT code and VASP agreed within 0.05 eV on a centre and 1 point on a share nine times in ten, but another choice of orbitals often changes a share by 10 to 60% of itself, and typically moves a centre by 0.1 eV, or by 0.3 for an early metal's d and 0.7 for a metal's p."}, "notes": ["Our DFT code projects the states on free atoms' orbitals, made orthogonal by Löwdin's method, and our own script averages over energy, so counts and shares are approximate.", "A shell's centre is the mean energy of the middle 80% of its filled states, over all its element's atoms, and its marks are the means around their 10% and 90% points. Its count includes its share of the bonds, so a formally empty shell has one too.", "Energies are from the Fermi level, and states are counted down to −17 eV. A shell may have gaps between its marks, so its centre is a mean and needn't be a level. Weight in a distant band can pull a mark far out, and the centre too.", "Densities of states are of both spins, and are converged to about 5%, except beside narrow peaks and in dips. Those at the Fermi level are averaged over about 0.1 eV, so beside a steep edge they take in its tail.", "The rest of the states lies in shells that aren't named, such as most elements' outer s, or in no orbital, as between the atoms. Most metals' empty p shells aren't projected on, so their neighbours' counts and shares take in part of that weight.", "The d shell of Tb is wide enough to take in part of the neighbours' states, so its weight in the filled states and at the Fermi level can be too high.", "These states are calculated without spin–orbit coupling, which would split Se 4p.", "The remaining notes are on the crystal's structure and ground state.", "Tb is calculated as trivalent, with its 4f electrons held in the core, so their moment and levels are left out. Its PAW file is pslibrary's, regenerated with an added f projector that was set by agreement with VASP."], "values": {"filled_shells": {"Tb 5d": {"electrons_per_atom": 1.8, "centre_eV": null, "lower_mark_eV": null, "upper_mark_eV": -0.9}, "Mo 4d": {"electrons_per_atom": 5.2, "centre_eV": -2.46, "lower_mark_eV": -6.1, "upper_mark_eV": -0.6}, "Se 4p": {"electrons_per_atom": 4.4, "centre_eV": -3.58, "lower_mark_eV": -5.6, "upper_mark_eV": -1.4}}, "states_at_the_fermi_level_per_eV_per_atom": 0.51, "mean_states_per_eV_per_atom_in_ranges_from_the_fermi_level": {"−1.5 to 0 eV": 0.74, "−0.3 to 0 eV": 0.46, "0 to 0.3 eV": 0.23, "0 to 1.5 eV": 0.16}, "shares_at_the_fermi_level_percent": {"Mo 4d": 65, "Se 4p": 28, "Tb 5d": 3, "the rest": 4}, "states_at_the_fermi_level_per_eV_per_atom_of_its_element": {"Tb 5d": 0.21, "Mo 4d": 0.83, "Se 4p": 0.27}}, "structure": {"cell": {"a": 9.507, "c": 11.843}, "sites": [["Tb", "3a", 0, 0, 0], ["Mo", "18f", 0.0172, 0.1693, 0.4065], ["Se", "6c", 0, 0, 0.2375], ["Se", "18f", 0.0053, 0.627, 0.7487]], "relaxed_in": "r²SCAN", "starting_structure": "a calculated one from the Materials Project"}, "ground_state": {"method": "r²SCAN", "program": "our DFT code", "energy_above_hull_meV_per_atom": 10, "magnetic_order_without_4f_moments": "none"}, "notes_on_the_results": {"notes": ["Part of Tb 5d lies far down, among the s bands, which pull its lower mark down to −11.9 eV, and can pull its centre too, which comes out at −4.23 eV, so neither is given as a value.", "Within 1.5 eV of the Fermi level the density of states, per eV and atom and averaged over about 0.1 eV, is highest (1.13) at −0.80 eV. Unaveraged, it is under 0.002, as in a gap or a very light band, from about +0.23 to +1.13 eV.", "The remaining notes are on the crystal's structure and ground state.", "The ground state's Fermi level lies about 0.2 eV below a gap of about 0.9 eV, with 1 hole between them for every 15 atoms."]}, "run_times": {"this_property": ["Our DFT code, r²SCAN single point with density of states (15 atoms, 6×6×6 k-mesh, 10×10×10 k-mesh for the density of states): 54 s on 16 vCPUs (AMD EPYC)."]}}